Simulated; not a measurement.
{"formula": "LaEuCuS3", "space_group": "Pnma", "property": "band gap", "method": {"name": "HSE06, without phonons or spin–orbit coupling", "program": "our DFT code", "known_error": "In our tests on three rock-salt chalcogenides of divalent europium, HSE06's gap was 1 to 1.5 eV narrower than the measured one, and we have no test on its other compounds."}, "notes": ["With divalent europium this gap depends on the code: VASP's is usually about 0.3 eV narrower than our DFT code's.", "HSE06 with spin–orbit coupling isn't set up here for magnets.", "The remaining notes are on the crystal's structure and ground state.", "r²SCAN can make the volume of a compound of divalent Eu 5% too small.", "r²SCAN puts europium's filled 4f states too high, so the real gap may be much wider than r²SCAN's.", "r²SCAN can choose the wrong magnetic order, or give one to a crystal that really has none."], "caution": "The crystal's structure or ground state is in some doubt; see the notes after the results.", "values": {"band_gap_eV": 1.16, "gap_type": "direct", "valence_top_at": "Γ", "conduction_bottom_at": "Γ", "least_direct_gap_eV": 1.16, "band_gap_with_spin_orbit_eV": null}, "structure": {"cell": {"a": 11.171, "b": 4.062, "c": 11.542}, "sites": [["La", "4c", 0.0117, 0.25, 0.1829], ["Eu", "4c", 0.1804, 0.25, 0.5091], ["Cu", "4c", 0.2553, 0.25, 0.7873], ["S", "4c", 0.1205, 0.25, 0.9428], ["S", "4c", 0.2784, 0.25, 0.1939], ["S", "4c", 0.4469, 0.25, 0.8636]], "relaxed_in": "r²SCAN", "starting_structure": "a calculated one from the Open Quantum Materials Database"}, "ground_state": {"method": "r²SCAN", "program": "our DFT code", "energy_above_hull_meV_per_atom": 0, "band_gap_eV": 0.08, "magnetic_order": "ferromagnetic", "kind_of_order_is_decided_in_this_method": false}, "notes_on_the_results": {"notes": ["Both edges belong to the majority spin.", "The remaining notes are on the crystal's structure and ground state.", "Learned potentials relaxed some other structures of this formula and put them higher, and DFT didn't calculate them, so one may still be lower.", "The magnetic order is undecided, since the lowest states are too close to rank with confidence."]}, "run_times": {"this_property": ["Our DFT code, HSE06 single point with band energies (24 atoms, 12 k-points, bands at 7 k-points, spin-polarised): 2.3 min on 16 vCPUs (Intel Xeon)."]}}